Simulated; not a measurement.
{"formula": "Sr2YNi2GaO7", "space_group": "Ima2", "property": "refractive index and optical absorption", "method": {"name": "r²SCAN+U by independent particles, moved to HSE06's gap, without excitons, local fields, phonons or spin–orbit coupling", "program": "dft", "known_error": "We have no test on magnets, and in our tests on 54 other crystals with direct gaps over 1.2 eV, it missed the refractive index measured below the gap by 3% on average."}, "notes": ["In a magnet one shift for all transitions is crude, and those within an ion's own shell, which colour many such crystals, are missing.", "The onsets share the error of HSE06's gap. In our tests on 44 magnetic insulators of 3d metals, HSE06 missed the measured gap, mostly an edge of absorption, by 0.7 eV on average, and was usually too wide.", "The remaining notes are on the crystal's structure and ground state.", "In our tests on oxides of divalent Mn or Ni, the gap in r²SCAN with a U was mostly too narrow, by up to 1.8 eV.", "r²SCAN+U can choose the wrong magnetic order, or give one to a crystal that really has none."], "structure": {"cell": {"a": 22.083, "b": 5.6, "c": 5.491}, "sites": [["Sr", "8c", 0.1491, 0.0169, 0], ["Y", "4a", 0, 0, -0.0008], ["Ni", "8c", 0.0817, 0.5005, 0.0039], ["Ga", "4b", 0.25, 0.5736, 0.9658], ["O", "4b", 0.25, 0.631, 0.6278], ["O", "8c", 0.0631, 0.2335, 0.2385], ["O", "8c", 0.0682, 0.7666, 0.7716], ["O", "8c", 0.1753, 0.0515, 0.5304]], "relaxed_in": "r²SCAN+U (U = 2.4 eV on Ni)", "starting_structure": "a calculated one from the Materials Project"}, "values": {"refractive_index_at_long_wavelengths": 1.94, "electronic_permittivity": 3.78, "refractive_index_at_589_nm": 1.99, "refractive_index_at_589_nm_by_polarisation": {"along a": 1.98, "along b": 2.0, "along c": 1.99}, "birefringence_at_long_wavelengths": 0.013, "birefringence_at_589_nm": 0.019, "abbe_number": 27, "onset_of_direct_absorption_at_1_per_μm_eV": 3.57, "onset_above_band_gap_eV": 0.95, "onset_of_direct_absorption_at_10_per_μm_eV": 4.76, "direct_absorption_at_589_nm_per_μm": 0, "efficiency_of_an_ideal_solar_cell_0.5_μm_thick_by_direct_absorption_percent": 1.2}, "ground_state": {"method": "r²SCAN+U", "program": "dft", "energy_above_hull_meV_per_atom": 51, "magnetic_order": "antiferromagnetic"}, "notes_on_the_results": {"notes": ["Every transition is moved up by 1.00 eV, which makes the least direct gap 3.11 eV, as in HSE06. The band gap in HSE06 is 2.61 eV, and without phonons nothing is absorbed between the two.", "The transition across r²SCAN+U's least direct gap is forbidden or nearly so: its Kane energy 2|p|²/m is under 0.01 eV. The first transition at that point whose mean Kane energy is 1 eV or more lies 2.10 eV higher.", "Direct absorption that is under 1 per μm, but can still matter in a thick piece, begins at the least direct gap of 3.11 eV.", "Some polarisation reaches 1 per μm at 3.51 eV, and at 3.87 eV all of them do, a spread of 0.36 eV. By axis, it is first reached at 3.87 eV along a, 3.53 eV along b and 3.51 eV along c. In between, the strongest absorption falls back to 2.0 per μm, at 3.79 eV.", "Up to 10 eV, the mean ε₂, smoothed by 0.1 eV, has a peak of 2.6 at 5.0 eV.", "Sunlight (AM1.5G) offers 4.9 mA/cm² above the band gap of 2.61 eV, of which a film 500 nm thick on a mirror, with no reflection at its front, absorbs 0.6 by direct transitions. With only the radiative loss of a perfect absorber with that gap, a film's efficiency would be 1.2%. With so indirect a gap a real film also absorbs with a phonon's help, as silicon does, and could be far more efficient."]}, "run_times": {"this_property": ["HSE06 single point with band energies (52 atoms, 12 k-points, bands at 8 k-points, spin-polarised): 2.2 min on 32 vCPUs (AMD EPYC).", "r²SCAN+U single point with independent-particle optics (52 atoms, 64 k-points, 16-point k-mesh for the optics, 492 bands, k·p interpolation between the k-points, spin-polarised): 6.1 min on 16 vCPUs (AMD EPYC).", "r²SCAN+U single point with independent-particle optics (52 atoms, 64 k-points, 1 k-point for the optics, 172 empty bands, spin-polarised): 9.1 min on 16 vCPUs (AMD EPYC).", "Together these used 5.3 vCPU-hours."]}}